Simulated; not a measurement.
{"material": "PbZrO₃/BaSn₀.₂₅Ti₀.₇₅O₃ on PbZrO₃(001)", "family": "junctions of perovskite oxides", "design": {"substrate": "PbZrO3", "face": "001", "first": "PbZrO3", "second": "BaSn0.25Ti0.75O3"}, "junction": "PbZrO₃/BaSn₀.₂₅Ti₀.₇₅O₃ on PbZrO₃(001)", "structure": "perovskite", "substrate": "PbZrO₃", "face": "(001)", "method": {"program": "dft", "version": "0.2.0 for most permittivities and relaxations of superlattices", "settings": "PAW at 520 eV. Each layer is relaxed in r²SCAN as a strained bulk crystal. Its band edges are those of a dielectric-dependent hybrid, which is PBE0 with its share of exact exchange set once to the inverse of the layer's electronic permittivity in r²SCAN. r²SCAN adds the shifts from a finer k-mesh and from spin–orbit coupling. The potentials at the atoms of an r²SCAN superlattice line up the two layers, whose middles are held while the interfaces relax, and the barriers are the mean of its two interfaces'."}, "check_against_measurements": {"summary": "The barrier for holes was compared with five measured junctions (Schafranek et al., 2011; Treske et al., 2015; Baniecki et al., 2017; Kim et al., 2019; Hoffmann et al., 2026), which are too few for a verdict. Two of the five are photoemission values that their authors think 0.3 and 0.4 eV too small, and two more junctions were left out since laboratories disagree. Its mean error was 0.58 eV in a value, more than the measured values' mean size of 0.34 eV, and 0.43 eV in a change between two junctions, which beats predicting no change (0.73 eV) only through one of the five. Two barriers calculated as 1.1 eV were measured as 0.16 and 0.30 eV, and one calculated as −0.54 eV as 0.15 eV. HSE06, which hadn't been chosen beforehand, did better on the same five, with 0.37 eV in a value and 0.16 eV in a change. The barrier for electrons did worse than predicting no change, with a mean error of 1.2 eV on six junctions, whose values were derived from valence offsets and gaps, or from tunnelling fits that their authors call underestimates (Kim et al., 2017 and 2019; Cho et al., 2021). Alloys and the gaps are unchecked.", "properties": {"barrier for holes": {"bar": "missed, with too few cases, an error in a change of 0.43 eV, against a bar of 0.35 and 0.73 for predicting no change, and an error in a value of 0.58 eV, against a bar of 0.17", "least_change_taken_as_resolved": "0.75 eV"}}, "failed": {"barrier for electrons": "an error in a change of 0.83 eV, against a bar of 0.13 and 0.27 for predicting no change"}}, "warnings": "An alloy is one small ordered cell, the interfaces are undoped, and the atoms don't vibrate. Whether a layer could be grown, or would relax its strain, separate or take another structure, is untested. Each bulk layer keeps a centre of inversion, so a ferroelectric is calculated unpolarised. The superlattice's free planes can polarise. In five junctions with a titanate, barring their moves in the plane changed the r²SCAN line-up by up to 0.05 eV. Relaxed in the DFT code's r²SCAN, eleven alloys' lattice constants lay from 0.1% below to 0.8% above the interpolated ones, so an alloy's strains can be out by that much. Two B cations in equal amounts are in rock-salt order, whose gap may be far from a random alloy's. The layers share an AO plane at one interface and a BO₂ plane at the other, and the barriers are the mean of the two. Those planes leave no charge even where the cations' valences differ, so any electron gas is left out.", "definitions": "The barrier for electrons is the second layer's conduction edge less the first's, and that for holes is the first's valence edge less the second's. Of the four methods, the last is the result, and the only one that the check against measurements speaks of. The substrate only sets the lattice in the plane. Strain is positive under tension, against a lattice that in an alloy is interpolated linearly between calculated ones.", "barriers_from_the_first_layer_into_the_second_eV": {"r²SCAN": {"electrons": -1.367, "holes": 0.348}, "HSE06": {"electrons": -1.159, "holes": 0.646}, "dielectric-dependent hybrid": {"electrons": -1.136, "holes": 0.634}, "that hybrid with spin–orbit coupling": {"electrons": -0.797, "holes": 0.624}}, "calculated_alignment": "staggered (type II)", "layers": [{"material": "PbZrO₃", "is_an_ordered_model_of_an_alloy": false, "strains_along_the_cell_vectors_in_the_plane_percent": [0.0, 0.0], "principal_strains_in_the_plane_percent": [0.0, 0.0], "strain_along_the_growth_percent": -0.1, "mean_bonds_A": {"Zr–O": 2.107}, "mean_B_O_B_angles_degrees": {"in the plane": 157.4, "across the plane": 157.4}, "electronic_permittivity_r2scan": 5.93, "share_of_exact_exchange": 0.169, "orbitals_of_the_edges_r2scan": {"valence": {"O 2p": 0.764, "Pb 6s": 0.226, "Pb 6p": 0.005}, "conduction": {"O 2s": 0.13, "O 2p": 0.056, "Zr 4s": 0.01, "Zr 5s": 0.012, "Zr 4d": 0.181, "Pb 6p": 0.611}}, "gap_eV": {"r²SCAN": 3.12, "HSE06": 3.706, "dielectric-dependent hybrid": 3.826, "that hybrid with spin–orbit coupling": 3.495}, "structure_before_relaxing_A": {"symbols": ["O", "O", "O", "O", "O", "O", "O", "O", "O", "O", "O", "O", "Zr", "Zr", "Zr", "Zr", "Pb", "Pb", "Pb", "Pb"], "cell": [[5.846, 0.0, 0.0], [0.0, 5.846, 0.0], [0.0, 0.0, 8.267]], "positions": [[1.31535, 1.60765, -0.206687], [4.23835, 1.31535, 0.206687], [1.60765, 4.53065, -0.206687], [4.53065, 4.23835, 0.206687], [0.292283, 0.0, 2.06675], [2.630717, 2.923, 2.06675], [1.31535, 1.60765, 4.340187], [4.23835, 1.31535, 3.926813], [1.60765, 4.53065, 4.340187], [4.53065, 4.23835, 3.926813], [-0.292283, 0.0, 6.20025], [3.215283, 2.923, 6.20025], [0.0, 0.0, 0.0], [2.923, 2.923, 0.0], [0.0, 0.0, 4.1335], [2.923, 2.923, 4.1335], [2.923, 0.0, 2.06675], [0.0, 2.923, 2.06675], [2.923, 0.0, 6.20025], [0.0, 2.923, 6.20025]]}, "structure_after_relaxing_A": {"symbols": ["O", "O", "O", "O", "O", "O", "O", "O", "O", "O", "O", "O", "Zr", "Zr", "Zr", "Zr", "Pb", "Pb", "Pb", "Pb"], "cell": [[5.846, 0.0, 0.0], [0.0, 5.846, 0.0], [0.0, 0.0, 8.258414]], "positions": [[1.268742, 1.652184, 7.945999], [4.191742, 1.270816, 0.312415], [1.654258, 4.575184, 7.945999], [4.577258, 4.193816, 0.312415], [0.409885, 0.046191, 2.064603], [2.513115, 2.969191, 2.064603], [1.268742, 1.652184, 4.441622], [4.191742, 1.270816, 3.816792], [1.654258, 4.575184, 4.441622], [4.577258, 4.193816, 3.816792], [5.436115, -0.046191, 6.19381], [3.332885, 2.876809, 6.19381], [0.0, -0.0, 0.0], [2.923, 2.923, 0.0], [0.0, -0.0, 4.129207], [2.923, 2.923, 4.129207], [2.966443, -0.073087, 2.064603], [-0.043443, 2.849913, 2.064603], [2.879557, 0.073087, 6.19381], [0.043443, 2.996087, 6.19381]]}}, {"material": "BaSn₀.₂₅Ti₀.₇₅O₃", "is_an_ordered_model_of_an_alloy": true, "strains_along_the_cell_vectors_in_the_plane_percent": [2.62, 2.62], "principal_strains_in_the_plane_percent": [2.62, 2.62], "strain_along_the_growth_percent": -1.7, "mean_bonds_A": {"Sn–O": 2.092, "Ti–O": 2.02}, "mean_B_O_B_angles_degrees": {"in the plane": 180.0, "across the plane": 180.0}, "electronic_permittivity_r2scan": 5.45, "share_of_exact_exchange": 0.183, "orbitals_of_the_edges_r2scan": {"valence": {"O 2p": 0.996}, "conduction": {"Ti 3d": 0.999}}, "gap_eV": {"r²SCAN": 2.101, "HSE06": 3.192, "dielectric-dependent hybrid": 3.324, "that hybrid with spin–orbit coupling": 3.322}, "structure_before_relaxing_A": {"symbols": ["O", "O", "O", "O", "O", "O", "O", "O", "O", "O", "O", "O", "Sn", "Ti", "Ti", "Ti", "Ba", "Ba", "Ba", "Ba"], "cell": [[5.846, 0.0, 0.0], [0.0, 5.846, 0.0], [0.0, 0.0, 7.933153]], "positions": [[1.31535, 1.60765, -0.198323], [4.23835, 1.31535, 0.198323], [1.60765, 4.53065, -0.198323], [4.53065, 4.23835, 0.198323], [0.292308, 0.0, 1.983288], [2.630692, 2.923, 1.983288], [1.31535, 1.60765, 4.1649], [4.23835, 1.31535, 3.768253], [1.60765, 4.53065, 4.1649], [4.53065, 4.23835, 3.768253], [-0.292308, 0.0, 5.949864], [3.215308, 2.923, 5.949864], [0.0, 0.0, 0.0], [2.923, 2.923, 0.0], [0.0, 0.0, 3.966576], [2.923, 2.923, 3.966576], [2.923, 0.0, 1.983288], [0.0, 2.923, 1.983288], [2.923, 0.0, 5.949864], [0.0, 2.923, 5.949864]]}, "structure_after_relaxing_A": {"symbols": ["O", "O", "O", "O", "O", "O", "O", "O", "O", "O", "O", "O", "Sn", "Ti", "Ti", "Ti", "Ba", "Ba", "Ba", "Ba"], "cell": [[5.846, 0.0, 0.0], [0.0, 5.846, 0.0], [0.000293, -0.000136, 7.920297]], "positions": [[1.49822, 1.497529, 7.919851], [4.348344, 1.497995, 0.000444], [1.497949, 4.347869, 7.919854], [4.348073, 4.348335, 0.000447], [0.000767, -2.7e-05, 2.040889], [2.922548, 2.92288, 1.995628], [1.463581, 1.463665, 3.960477], [4.382721, 1.463316, 3.959826], [1.463572, 4.382548, 3.960471], [4.382712, 4.382199, 3.95982], [5.845526, -0.000109, 5.879408], [2.923745, 2.922984, 5.92467], [0.0, 0.0, -0.0], [2.923, 2.923, -0.0], [0.000147, -6.8e-05, 3.960149], [2.923147, 2.922932, 3.960149], [2.923279, -7.1e-05, 2.010909], [0.000133, 2.922942, 2.011051], [2.923014, -6.5e-05, 5.909389], [0.00016, 2.922922, 5.909246]]}}], "superlattice": {"thicknesses_A": {"BaSn₀.₂₅Ti₀.₇₅O₃": 21.8, "PbZrO₃": 26.8}, "atoms_held": [1, 3, 6, 8, 11, 14, 17, 20, 23, 26, 29, 31, 34, 36, 39, 42, 45, 48, 51, 53, 56, 59, 63, 66, 70, 73, 76, 79, 82, 85, 89, 92, 95, 98, 102, 105, 108, 111, 115, 118], "structure_before_relaxing_A": {"symbols": ["O", "O", "O", "O", "O", "O", "O", "O", "O", "O", "O", "O", "O", "O", "O", "O", "O", "O", "O", "O", "O", "O", "O", "O", "O", "O", "O", "O", "O", "O", "O", "O", "O", "Sn", "Sn", "Sn", "Ti", "Ti", "Ti", "Ti", "Ti", "Ti", "Ti", "Ti", "Ba", "Ba", "Ba", "Ba", "Ba", "Ba", "Ba", "Ba", "Ba", "Ba", "Ba", "O", "O", "O", "O", "O", "O", "O", "O", "O", "O", "O", "O", "O", "O", "O", "O", "O", "O", "O", "O", "O", "O", "O", "O", "O", "O", "O", "O", "O", "O", "O", "O", "O", "O", "O", "O", "O", "O", "O", "Zr", "Zr", "Zr", "Zr", "Zr", "Zr", "Zr", "Zr", "Zr", "Zr", "Zr", "Zr", "Zr", "Pb", "Pb", "Pb", "Pb", "Pb", "Pb", "Pb", "Pb", "Pb", "Pb", "Pb", "Pb", "Pb"], "cell": [[5.846, 0.0, 0.0], [0.0, 5.846, 0.0], [0.000806, -0.000374, 48.620662]], "positions": [[1.498733, 1.497291, 48.620216], [1.49822, 1.497529, 7.919851], [1.498513, 1.497393, 15.840148], [4.348637, 1.497859, 7.920741], [4.34893, 1.497723, 15.841038], [1.498462, 4.347631, 48.620219], [1.497949, 4.347869, 7.919854], [1.498242, 4.347733, 15.840151], [4.348366, 4.348199, 7.920744], [4.348659, 4.348063, 15.841041], [0.000767, 5.845973, 2.040889], [0.00106, 5.845837, 9.961186], [0.001353, 5.845701, 17.881483], [2.922548, 2.92288, 1.995628], [2.922841, 2.922744, 9.915925], [2.923134, 2.922608, 17.836222], [1.463581, 1.463665, 3.960477], [1.463874, 1.463529, 11.880774], [1.464167, 1.463393, 19.801071], [4.382721, 1.463316, 3.959826], [4.383014, 1.46318, 11.880123], [4.383307, 1.463044, 19.80042], [1.463572, 4.382548, 3.960471], [1.463865, 4.382412, 11.880768], [1.464158, 4.382276, 19.801065], [4.382712, 4.382199, 3.95982], [4.383005, 4.382063, 11.880117], [4.383298, 4.381927, 19.800414], [5.845526, 5.845891, 5.879408], [5.845819, 5.845755, 13.799705], [2.923745, 2.922984, 5.92467], [2.924038, 2.922848, 13.844967], [2.924331, 2.922712, 21.765264], [-0.0, -0.0, -0.0], [0.000293, 5.845864, 7.920297], [0.000586, 5.845728, 15.840594], [2.923293, 2.922864, 7.920297], [2.923586, 2.922728, 15.840594], [0.000147, 5.845932, 3.960149], [0.00044, 5.845796, 11.880446], [0.000733, 5.84566, 19.800743], [2.923147, 2.922932, 3.960149], [2.92344, 2.922796, 11.880446], [2.923733, 2.92266, 19.800743], [2.923279, 5.845929, 2.010909], [2.923572, 5.845793, 9.931206], [2.923865, 5.845657, 17.851503], [0.000133, 2.922942, 2.011051], [0.000426, 2.922806, 9.931348], [0.000719, 2.92267, 17.851645], [2.923014, 5.845935, 5.909389], [2.923307, 5.845799, 13.829686], [0.00016, 2.922922, 5.909246], [0.000453, 2.922786, 13.829543], [0.000746, 2.92265, 21.74984], [1.269548, 1.65181, 23.533005], [1.269548, 1.65181, 31.791419], [1.269548, 1.65181, 40.049833], [4.192548, 1.270442, 24.157835], [4.192548, 1.270442, 32.416249], [4.192548, 1.270442, 40.674663], [4.191742, 1.270816, 0.312415], [1.655064, 4.57481, 23.533005], [1.655064, 4.57481, 31.791419], [1.655064, 4.57481, 40.049833], [4.578064, 4.193442, 24.157835], [4.578064, 4.193442, 32.416249], [4.578064, 4.193442, 40.674663], [4.577258, 4.193816, 0.312415], [0.410691, 0.045817, 25.910023], [0.410691, 0.045817, 34.168437], [0.410691, 0.045817, 42.426851], [2.513921, 2.968817, 25.910023], [2.513921, 2.968817, 34.168437], [2.513921, 2.968817, 42.426851], [1.269548, 1.65181, 28.287042], [1.269548, 1.65181, 36.545456], [1.269548, 1.65181, 44.80387], [4.192548, 1.270442, 27.662212], [4.192548, 1.270442, 35.920626], [4.192548, 1.270442, 44.17904], [1.655064, 4.57481, 28.287042], [1.655064, 4.57481, 36.545456], [1.655064, 4.57481, 44.80387], [4.578064, 4.193442, 27.662212], [4.578064, 4.193442, 35.920626], [4.578064, 4.193442, 44.17904], [5.436921, 5.799435, 21.780816], [5.436921, 5.799435, 30.03923], [5.436921, 5.799435, 38.297644], [5.436921, 5.799435, 46.556058], [3.333691, 2.876435, 30.03923], [3.333691, 2.876435, 38.297644], [3.333691, 2.876435, 46.556058], [0.000806, 5.845626, 23.84542], [0.000806, 5.845626, 32.103834], [0.000806, 5.845626, 40.362248], [2.923806, 2.922626, 23.84542], [2.923806, 2.922626, 32.103834], [2.923806, 2.922626, 40.362248], [2.923, 2.923, 0.0], [0.000806, 5.845626, 27.974627], [0.000806, 5.845626, 36.233041], [0.000806, 5.845626, 44.491455], [2.923806, 2.922626, 27.974627], [2.923806, 2.922626, 36.233041], [2.923806, 2.922626, 44.491455], [2.967249, 5.772539, 25.910023], [2.967249, 5.772539, 34.168437], [2.967249, 5.772539, 42.426851], [5.803363, 2.849539, 25.910023], [5.803363, 2.849539, 34.168437], [5.803363, 2.849539, 42.426851], [2.880363, 0.072713, 21.780816], [2.880363, 0.072713, 30.03923], [2.880363, 0.072713, 38.297644], [2.880363, 0.072713, 46.556058], [0.044249, 2.995713, 30.03923], [0.044249, 2.995713, 38.297644], [0.044249, 2.995713, 46.556058]]}, "structure_after_relaxing_A": {"symbols": ["O", "O", "O", "O", "O", "O", "O", "O", "O", "O", "O", "O", "O", "O", "O", "O", "O", "O", "O", "O", "O", "O", "O", "O", "O", "O", "O", "O", "O", "O", "O", "O", "O", "Sn", "Sn", "Sn", "Ti", "Ti", "Ti", "Ti", "Ti", "Ti", "Ti", "Ti", "Ba", "Ba", "Ba", "Ba", "Ba", "Ba", "Ba", "Ba", "Ba", "Ba", "Ba", "O", "O", "O", "O", "O", "O", "O", "O", "O", "O", "O", "O", "O", "O", "O", "O", "O", "O", "O", "O", "O", "O", "O", "O", "O", "O", "O", "O", "O", "O", "O", "O", "O", "O", "O", "O", "O", "O", "O", "Zr", "Zr", "Zr", "Zr", "Zr", "Zr", "Zr", "Zr", "Zr", "Zr", "Zr", "Zr", "Zr", "Pb", "Pb", "Pb", "Pb", "Pb", "Pb", "Pb", "Pb", "Pb", "Pb", "Pb", "Pb", "Pb"], "cell": [[5.846, 0.0, 0.0], [0.0, 5.846, 0.0], [0.000806, -0.000374, 48.620662]], "positions": [[1.424323, 1.476039, 48.472253], [1.49822, 1.497529, 7.919851], [1.496279, 1.490158, 15.835371], [4.348637, 1.497859, 7.920741], [4.350602, 1.499537, 15.841564], [1.435749, 4.403325, 48.491333], [1.497949, 4.347869, 7.919854], [1.497211, 4.349571, 15.830364], [4.348366, 4.348199, 7.920744], [4.349463, 4.341851, 15.837029], [0.076811, 5.793637, 2.0463], [0.00106, 5.845837, 9.961186], [-0.035001, 5.831051, 17.877353], [2.848636, 2.889404, 2.055835], [2.922841, 2.922744, 9.915925], [2.878302, 2.926668, 17.81133], [1.406786, 1.406159, 3.996753], [1.463874, 1.463529, 11.880774], [1.389265, 1.395932, 19.806814], [4.451554, 1.391574, 3.949323], [4.383014, 1.46318, 11.880123], [4.304068, 1.516364, 19.762915], [1.515166, 4.323194, 4.009725], [1.463865, 4.382412, 11.880768], [1.393662, 4.421219, 19.820205], [4.309959, 4.310502, 3.957677], [4.383005, 4.382063, 11.880117], [4.303633, 4.323873, 19.779216], [5.832738, 5.801149, 5.890989], [5.845819, 5.845755, 13.799705], [2.931392, 2.887698, 5.957352], [2.924038, 2.922848, 13.844967], [2.950328, 2.810781, 21.719658], [-0.010821, 0.003946, -0.039799], [0.000293, 5.845864, 7.920297], [0.010364, 5.844913, 15.840091], [2.923293, 2.922864, 7.920297], [2.936143, 2.927164, 15.833985], [0.014597, 6.04295, 3.960655], [0.00044, 5.845796, 11.880446], [0.21528, 5.841496, 19.807066], [2.903497, 3.119404, 3.992909], [2.92344, 2.922796, 11.880446], [3.106292, 2.948191, 19.776911], [2.922373, 5.91589, 2.030242], [2.923572, 5.845793, 9.931206], [2.972112, 5.852811, 17.822614], [-0.008726, 2.979104, 2.025416], [0.000426, 2.922806, 9.931348], [0.052093, 2.917605, 17.812978], [2.928651, 5.897514, 5.945406], [2.923307, 5.845799, 13.829686], [-0.008864, 2.966575, 5.945858], [0.000453, 2.922786, 13.829543], [0.073303, 2.95815, 21.73277], [1.257624, 1.664609, 23.809438], [1.269548, 1.65181, 31.791419], [1.27391, 1.641962, 40.036332], [4.187601, 1.24179, 23.873926], [4.192548, 1.270442, 32.416249], [4.195784, 1.272346, 40.623503], [4.382257, 1.461478, 0.110232], [1.690548, 4.597716, 23.608812], [1.655064, 4.57481, 31.791419], [1.632446, 4.553312, 40.066649], [4.618233, 4.155707, 23.98483], [4.578064, 4.193442, 32.416249], [4.562087, 4.208006, 40.636345], [4.366811, 4.426341, 0.035627], [0.357623, -0.216023, 25.907129], [0.410691, 0.045817, 34.168437], [0.335125, 0.178799, 42.422471], [2.630929, 3.160086, 25.90792], [2.513921, 2.968817, 34.168437], [2.542377, 2.746596, 42.408006], [1.278736, 1.656558, 28.195081], [1.269548, 1.65181, 36.545456], [1.166569, 1.741548, 44.677848], [4.1939, 1.266087, 27.715328], [4.192548, 1.270442, 35.920626], [4.114791, 1.190016, 44.25613], [1.686911, 4.598971, 28.263313], [1.655064, 4.57481, 36.545456], [1.707657, 4.626504, 44.671861], [4.625498, 4.161895, 27.739219], [4.578064, 4.193442, 35.920626], [4.627685, 4.136642, 44.30807], [5.637362, 5.851196, 21.710031], [5.480216, 5.717742, 30.035025], [5.436921, 5.799435, 38.297644], [5.542925, 6.044139, 46.537925], [3.333147, 2.988229, 30.042247], [3.333691, 2.876435, 38.297644], [3.175836, 2.702128, 46.50527], [0.051862, 5.858156, 23.835694], [0.000806, 5.845626, 32.103834], [-0.008929, 5.828336, 40.335806], [2.919744, 2.912327, 23.824554], [2.923806, 2.922626, 32.103834], [2.94845, 2.953065, 40.337683], [2.930482, 2.976596, -0.04324], [-0.030361, 5.887076, 27.982772], [0.000806, 5.845626, 36.233041], [0.03563, 5.789246, 44.470895], [2.945418, 2.898684, 27.989118], [2.923806, 2.922626, 36.233041], [2.920628, 2.966116, 44.457581], [2.831694, 5.637783, 25.847261], [2.967249, 5.772539, 34.168437], [2.974501, 5.976817, 42.410953], [5.842611, 3.069786, 25.89651], [5.803363, 2.849539, 34.168437], [5.907811, 2.708709, 42.441284], [3.170096, 0.172752, 21.67949], [2.850992, -0.028823, 30.021519], [2.880363, 0.072713, 38.297644], [3.051252, 0.214625, 46.55846], [0.01122, 3.081353, 30.009238], [0.044249, 2.995713, 38.297644], [0.015808, 2.742375, 46.559722]]}}, "run_times": ["r²SCAN relaxation of a strained layer in the DFT code, 4 runs (20 atoms): 27 to 77 s each on 16 vCPUs (AMD EPYC, Intel Xeon).", "r²SCAN bands and permittivity of a strained layer in the DFT code, 2 runs (20 atoms): 106 to 244 s each on 16 vCPUs (Intel Xeon).", "r²SCAN, HSE06, dielectric-dependent hybrid and spin–orbit levels of a strained layer in the DFT code, 2 runs (20 atoms): 105 to 279 s each on 16 vCPUs (AMD EPYC, Intel Xeon).", "r²SCAN relaxation of the superlattice (120 atoms): 657 s on 16 vCPUs (Intel Xeon)."]}